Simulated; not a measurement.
{"material": "amorphous B₀.₉Al₀.₁O₁.₅ on monolayer MoS₂", "family": "amorphous insulators on monolayer channels", "design": {"channel": "MoS2", "host": "B", "guest": "Al", "share": 0.1, "nitrogen": 0}, "what": "one periodic stack of amorphous B₀.₉Al₀.₁O₁.₅ and monolayer MoS₂, with two interfaces", "formula": "Al6Mo12B52H8O91S24", "method": "A stack is periodic, with one perfect trigonal prismatic sheet of 12 formula units between the two faces of a film of the insulator. The film was melted and quenched alone by the learned potential PET-MAD, with every mass set to 25 u, and four hydrogens on each face, which extra anions balance (two H₂O in an oxide). Restraints kept it within 21 Å, the anions apart, and each hydrogen on an anion near its face. That potential, with D3's dispersion, laid the sheet on the film and set the stack's height. Then r²SCAN+rVV10 relaxed its atoms for up to about eight steps at Γ, and r²SCAN at one other k-point lined up the sheet and the film's middle by the potentials at their atoms. The insulator's edges are medians over 6 cells of the glass alone, which PET-MAD quenched and r²SCAN relaxed. They are from PBE0 with 1/ε∞ of exact exchange, in one snapshot of PET-MAD's zero-point and 300 K vibrations. The sheet is cut from the 2H crystal, as r²SCAN+rVV10 relaxes that. Its edges are the free sheet's in HSE06, each moved as spin–orbit coupling moves r²SCAN's. The code is our DFT code, but for the crystal, the spin–orbit shifts and the glass's ε∞, which are VASP's.", "check_against_measurements": {"summary": "This method failed its check, against 20 barriers for holes by photoemission on MoS₂ and WS₂ of one or more layers. A change of insulator was 1.31 eV off (root mean square), where 0.5 was allowed and predicting no change gives 1.28. The values were 1.0 eV off, and the worst, one each of TiO₂ and ZnO, 2.5 eV. Three changes of channel on silica were 0.95 eV off, against 0.57. Six conduction edges by internal photoemission were from 0.4 eV too low to 1.4 eV too high. These figures are from before hydrogen was tethered to the anions in the melt. The channel's gap, which the barrier for electrons subtracts, is unchecked, as are the density, the permittivity and the bonds.", "properties": {}}, "caveats": ["The barriers rest on the dipoles of the film's faces, which the potential and the assumed amount of hydrogen set, and the standard errors leave that out. The potential feels no long-range field, and nothing keeps a film unpolarised. So a stack's barriers are for the film's middle, between faces whose own can differ by 2 eV. An insulator that is grown on a sheet may meet it quite differently, and its screening of the sheet's gap isn't included.", "A stack has a gap if r²SCAN gives it over 0.3 eV at its one k-point. The others are averaged in, and the mean is unsound if they are the majority.", "By our own rule, a cell is partly crystallised if its cations' strongest Bragg peak is over half a perfect crystal's. Glassy ones have 0.15 to 0.4 of it, and some lie between.", "The hybrid's gaps of these glasses can miss those of real films by about 2 eV either way. Silica's is 9.9 eV against a measured 8.9 (Afanas'ev and Stesmans, 2000).", "The quick quench leaves defects in some films, such as molecules of water, or silicon with under four anions."], "this_stack": {"electron_barrier_ev": 4.271, "hole_barrier_ev": 3.669, "r2scan_gap_at_one_k_point_ev": 2.12}, "mean_of_all_stacks": {"electron_barrier_ev": 3.479, "hole_barrier_ev": 4.465, "percent_with_a_gap": 100.0}, "partly_crystallised": false, "strongest_bragg_peak_of_the_cations": 0.154, "closest_pair_across_without_hydrogen": {"atoms": "S–O", "angstrom": 2.97}, "hydrogens_on_no_anion": 0, "oxygens_with_two_or_more_hydrogens": 0, "quench_ps": 14.7, "structure_from_learned_potential": {"lattice_angstrom": [[11.0, 0.0, 0.0], [-5.5, 9.526, 0.0], [0.0, 0.0, 28.403]], "sites_fractional": [["Mo", 0.1598, 0.6631, 0.0594], ["S", 0.8266, 0.3298, 0.0051], ["S", 0.8272, 0.331, 0.1146], ["Mo", 0.3267, 0.9964, 0.059], ["S", 0.9931, 0.6626, 0.0045], ["S", 0.9935, 0.6645, 0.1139], ["Mo", 0.1596, 0.1635, 0.0591], ["S", 0.8253, 0.8298, 0.0047], ["S", 0.8272, 0.8305, 0.1142], ["Mo", 0.3262, 0.4969, 0.0598], ["S", 0.9923, 0.1638, 0.0047], ["S", 0.9933, 0.1635, 0.1143], ["Mo", 0.4923, 0.8295, 0.0601], ["S", 0.1597, 0.4965, 0.0049], ["S", 0.1597, 0.4971, 0.1144], ["Mo", 0.4928, 0.3308, 0.0599], ["S", 0.1601, 0.9968, 0.0041], ["S", 0.1584, 0.995, 0.1127], ["Mo", 0.659, 0.6636, 0.0599], ["S", 0.327, 0.3311, 0.0048], ["S", 0.3254, 0.3298, 0.1144], ["Mo", 0.8257, 0.9966, 0.0597], ["S", 0.4925, 0.6636, 0.0052], ["S", 0.4926, 0.6635, 0.1148], ["Mo", 0.6597, 0.1639, 0.06], ["S", 0.3268, 0.8295, 0.0046], ["S", 0.3255, 0.8294, 0.1141], ["Mo", 0.8265, 0.4968, 0.0595], ["S", 0.4939, 0.1654, 0.0052], ["S", 0.4928, 0.1646, 0.1142], ["Mo", 0.9925, 0.8291, 0.0587], ["S", 0.6587, 0.4969, 0.0053], ["S", 0.6599, 0.4976, 0.1145], ["Mo", 0.9934, 0.3305, 0.0598], ["S", 0.6577, 0.9964, 0.0055], ["S", 0.6595, 0.9969, 0.1148], ["Al", 0.5419, 0.5531, 0.4288], ["O", 0.6552, 0.3963, 0.2337], ["O", 0.7948, 0.287, 0.2378], ["O", 0.4536, 0.5678, 0.675], ["B", 0.1583, 0.3971, 0.2582], ["O", 0.8654, 0.0981, 0.785], ["O", 0.6424, 0.2672, 0.3016], ["O", 0.204, 0.0441, 0.7587], ["O", 0.2477, 0.5897, 0.8659], ["O", 0.0053, 0.4002, 0.5229], ["B", 0.7706, 0.7424, 0.6472], ["B", 0.4244, 0.857, 0.5497], ["B", 0.5518, 0.9122, 0.7221], ["O", 0.1718, 0.3389, 0.4918], ["O", 0.8188, 0.8413, 0.54], ["B", 0.6738, 0.3788, 0.8946], ["O", 0.7986, 0.4856, 0.9112], ["O", 0.4846, 0.4721, 0.3737], ["O", 0.0102, 0.204, 0.5513], ["B", 0.9715, 0.1293, 0.3652], ["O", 0.4631, 0.8282, 0.2415], ["O", 0.5883, 0.6408, 0.5332], ["O", 0.4596, 0.1858, 0.7046], ["B", 0.2203, 0.1806, 0.3766], ["O", 0.9144, 0.8226, 0.468], ["B", 0.9898, 0.806, 0.2947], ["O", 0.2979, 0.1686, 0.41], ["Al", 0.8599, 0.6983, 0.4255], ["O", 0.6723, 0.899, 0.2834], ["O", 0.9514, 0.0923, 0.3192], ["B", 0.6274, 0.141, 0.3179], ["O", 0.4596, 0.7909, 0.8906], ["O", 0.1767, 0.0808, 0.2097], ["O", 0.0229, 0.7244, 0.32], ["O", 0.7762, 0.7361, 0.3792], ["O", 0.1502, 0.9943, 0.663], ["O", 0.6271, 0.9399, 0.4066], ["O", 0.838, 0.3972, 0.5778], ["B", 0.0754, 0.1285, 0.56], ["B", 0.9258, 0.3513, 0.256], ["B", 0.306, 0.4432, 0.4912], ["O", 0.6881, 0.1401, 0.3588], ["O", 0.5956, 0.2914, 0.5609], ["B", 0.6451, 0.8507, 0.4368], ["B", 0.7301, 0.3745, 0.5486], ["O", 0.7601, 0.0153, 0.9035], ["B", 0.2397, 0.1797, 0.768], ["O", 0.8926, 0.9202, 0.8686], ["O", 0.7662, 0.4515, 0.5067], ["O", 0.3278, 0.6804, 0.6503], ["B", 0.1986, 0.071, 0.6224], ["B", 0.4001, 0.4718, 0.2569], ["O", 0.861, 0.8034, 0.3015], ["B", 0.4803, 0.6674, 0.5292], ["B", 0.298, 0.0869, 0.2258], ["O", 0.5495, 0.4291, 0.701], ["O", 0.0752, 0.8931, 0.261], ["O", 0.0094, 0.8911, 0.8059], ["O", 0.6618, 0.5836, 0.3135], ["O", 0.3203, 0.098, 0.6027], ["O", 0.1133, 0.7546, 0.6061], ["B", 0.033, 0.6566, 0.3601], ["O", 0.3498, 0.5663, 0.5141], ["O", 0.4019, 0.4183, 0.4656], ["O", 0.7862, 0.2442, 0.8199], ["O", 0.5401, 0.1155, 0.8338], ["B", 0.8923, 0.8893, 0.8218], ["O", 0.1663, 0.8913, 0.533], ["Al", 0.391, 0.2443, 0.4598], ["B", 0.0611, 0.3156, 0.5214], ["O", 0.9343, 0.9847, 0.2283], ["O", 0.5499, 0.7111, 0.4348], ["B", 0.0176, 0.9017, 0.6767], ["B", 0.7044, 0.7354, 0.5604], ["B", 0.525, 0.7128, 0.8904], ["O", 0.3575, 0.2929, 0.751], ["O", 0.143, 0.1994, 0.7921], ["O", 0.9926, 0.8634, 0.7237], ["B", 0.3191, 0.7289, 0.8789], ["O", 0.6296, 0.9435, 0.7631], ["B", 0.1807, 0.8107, 0.566], ["O", 0.4953, 0.603, 0.2478], ["B", 0.5675, 0.556, 0.6875], ["O", 0.0305, 0.3335, 0.2365], ["B", 0.8299, 0.8574, 0.4913], ["B", 0.4555, 0.3029, 0.7188], ["B", 0.5648, 0.9188, 0.2726], ["B", 0.0698, 0.9327, 0.7615], ["O", 0.4359, 0.4018, 0.2933], ["O", 0.9796, 0.659, 0.4015], ["O", 0.6426, 0.2441, 0.905], ["B", 0.2981, 0.9425, 0.8862], ["O", 0.6979, 0.5467, 0.4447], ["O", 0.8659, 0.1134, 0.3943], ["B", 0.0828, 0.501, 0.3163], ["O", 0.2588, 0.3836, 0.8458], ["B", 0.1409, 0.2967, 0.8207], ["B", 0.7258, 0.0614, 0.3865], ["O", 0.1838, 0.4728, 0.2993], ["O", 0.6905, 0.7079, 0.6071], ["O", 0.5342, 0.8, 0.6973], ["B", 0.0555, 0.9859, 0.2318], ["O", 0.7521, 0.9058, 0.4686], ["B", 0.6953, 0.3161, 0.2579], ["B", 0.7612, 0.7032, 0.3343], ["B", 0.5379, 0.1304, 0.8819], ["O", 0.2498, 0.8015, 0.8785], ["B", 0.6762, 0.4267, 0.471], ["O", 0.5058, 0.7972, 0.5427], ["B", 0.3148, 0.5129, 0.8644], ["Al", 0.8471, 0.9596, 0.2812], ["B", 0.7538, 0.9645, 0.7796], ["O", 0.2794, 0.7618, 0.5576], ["B", 0.5257, 0.1235, 0.7243], ["O", 0.5765, 0.393, 0.8693], ["B", 0.9706, 0.4258, 0.568], ["O", 0.776, 0.8586, 0.7943], ["O", 0.5678, 0.3031, 0.4582], ["B", 0.1966, 0.0229, 0.5217], ["O", 0.7047, 0.6644, 0.6859], ["O", 0.3475, 0.0047, 0.2083], ["Al", 0.1936, 0.6488, 0.6134], ["O", 0.6289, 0.196, 0.7573], ["O", 0.4968, 0.9937, 0.7085], ["O", 0.0214, 0.3047, 0.8262], ["O", 0.2597, 0.182, 0.3291], ["O", 0.0725, 0.4801, 0.6009], ["Al", 0.4469, 0.1324, 0.5604], ["O", 0.4762, 0.9939, 0.5515], ["O", 0.9073, 0.8467, 0.6461], ["B", 0.3498, 0.2454, 0.295], ["O", 0.1072, 0.5867, 0.3532], ["O", 0.5498, 0.027, 0.2898], ["O", 0.2181, 0.9993, 0.8757], ["O", 0.4513, 0.5717, 0.8807], ["O", 0.1009, 0.1831, 0.3861], ["B", 0.5343, 0.4908, 0.331], ["O", 0.1015, 0.0662, 0.5224], ["B", 0.8897, 0.2163, 0.8088], ["O", 0.3764, 0.1852, 0.2586], ["O", 0.269, 0.3917, 0.2383], ["B", 0.6504, 0.1824, 0.8033], ["O", 0.1159, 0.1224, 0.6043], ["O", 0.335, 0.1236, 0.5083], ["O", 0.6655, 0.7698, 0.8966], ["O", 0.4277, 0.0287, 0.9063], ["B", 0.7734, 0.9042, 0.8901], ["B", 0.4357, 0.6833, 0.673], ["O", 0.9544, 0.439, 0.294], ["H", 0.4024, 0.865, 0.233], ["H", 0.4677, 0.669, 0.2355], ["H", 0.7006, 0.4262, 0.2035], ["H", 0.2913, 0.9481, 0.1822], ["H", 0.577, 0.4809, 0.8691], ["H", 0.8428, 0.1056, 0.8988], ["H", 0.8148, 0.5773, 0.9031], ["H", 0.1349, 0.9424, 0.8569]]}, "structure_after_r2scan": {"lattice_angstrom": [[11.0, 0.0, 0.0], [-5.5, 9.526, 0.0], [0.0, 0.0, 28.403]], "sites_fractional": [["Mo", 0.1091, 0.6837, 0.059], ["S", 0.7768, 0.3514, 0.0044], ["S", 0.7765, 0.3515, 0.1141], ["Mo", 0.2764, 0.019, 0.0587], ["S", 0.943, 0.684, 0.0039], ["S", 0.9434, 0.6848, 0.1142], ["Mo", 0.1095, 0.1847, 0.0588], ["S", 0.7768, 0.8513, 0.0046], ["S", 0.7775, 0.8519, 0.1143], ["Mo", 0.2765, 0.5179, 0.0593], ["S", 0.9427, 0.1848, 0.004], ["S", 0.9434, 0.1843, 0.1142], ["Mo", 0.4441, 0.8519, 0.0591], ["S", 0.1099, 0.5174, 0.0041], ["S", 0.1098, 0.5178, 0.1143], ["Mo", 0.4429, 0.3516, 0.0596], ["S", 0.1097, 0.0181, 0.0035], ["S", 0.1089, 0.018, 0.1132], ["Mo", 0.6101, 0.6849, 0.0595], ["S", 0.277, 0.3518, 0.0041], ["S", 0.2755, 0.3507, 0.1144], ["Mo", 0.7765, 0.0183, 0.0592], ["S", 0.4437, 0.6847, 0.0044], ["S", 0.4433, 0.6849, 0.1143], ["Mo", 0.6094, 0.1847, 0.0594], ["S", 0.2768, 0.8513, 0.004], ["S", 0.2759, 0.8512, 0.1132], ["Mo", 0.7766, 0.5182, 0.0592], ["S", 0.4438, 0.1865, 0.0043], ["S", 0.4424, 0.1846, 0.1143], ["Mo", 0.9435, 0.8512, 0.0589], ["S", 0.6092, 0.5181, 0.0046], ["S", 0.6101, 0.5183, 0.1145], ["Mo", 0.9434, 0.3512, 0.0593], ["S", 0.6097, 0.0189, 0.0042], ["S", 0.6104, 0.0182, 0.1143], ["Al", 0.5717, 0.5325, 0.429], ["O", 0.6576, 0.3482, 0.2264], ["O", 0.8256, 0.2727, 0.2321], ["O", 0.4506, 0.6181, 0.6784], ["B", 0.1738, 0.3495, 0.2637], ["O", 0.8367, 0.1383, 0.8129], ["O", 0.676, 0.2453, 0.2973], ["O", 0.167, 0.0944, 0.7433], ["O", 0.2352, 0.6221, 0.8605], ["O", 0.0389, 0.3778, 0.5315], ["B", 0.7773, 0.7394, 0.6456], ["B", 0.4483, 0.8457, 0.5449], ["B", 0.5472, 0.9676, 0.7251], ["O", 0.2011, 0.3118, 0.4994], ["O", 0.8341, 0.8144, 0.5378], ["B", 0.6455, 0.4087, 0.893], ["O", 0.7598, 0.5299, 0.908], ["O", 0.5235, 0.4411, 0.3754], ["O", 0.0691, 0.2056, 0.5683], ["B", 0.9985, 0.0941, 0.367], ["O", 0.4894, 0.7918, 0.2482], ["O", 0.6015, 0.6182, 0.5307], ["O", 0.4241, 0.2139, 0.6933], ["B", 0.2451, 0.1445, 0.3813], ["O", 0.9413, 0.8129, 0.4659], ["B", 0.0281, 0.775, 0.2984], ["O", 0.3268, 0.1396, 0.415], ["Al", 0.8895, 0.6769, 0.4278], ["O", 0.7128, 0.8674, 0.2804], ["O", 0.984, 0.0531, 0.3215], ["B", 0.6669, 0.1235, 0.3149], ["O", 0.448, 0.8064, 0.8923], ["O", 0.2229, 0.0359, 0.2094], ["O", 0.0593, 0.6966, 0.326], ["O", 0.8046, 0.7002, 0.3786], ["O", 0.1617, 0.9319, 0.6633], ["O", 0.652, 0.9192, 0.4031], ["O", 0.863, 0.3704, 0.5831], ["B", 0.1227, 0.119, 0.5751], ["B", 0.9513, 0.3266, 0.2539], ["B", 0.329, 0.4236, 0.4911], ["O", 0.7172, 0.1255, 0.3584], ["O", 0.6199, 0.2704, 0.5681], ["B", 0.6694, 0.8305, 0.4338], ["B", 0.7544, 0.3539, 0.5554], ["O", 0.7487, 0.0092, 0.9091], ["B", 0.2048, 0.2306, 0.7517], ["O", 0.8592, 0.905, 0.8657], ["O", 0.7901, 0.4375, 0.5148], ["O", 0.3258, 0.7318, 0.6561], ["B", 0.232, 0.0292, 0.6288], ["B", 0.4165, 0.4264, 0.2641], ["O", 0.8952, 0.7664, 0.3014], ["B", 0.4976, 0.6505, 0.5256], ["B", 0.3429, 0.0475, 0.229], ["O", 0.5353, 0.461, 0.69], ["O", 0.1187, 0.8634, 0.266], ["O", 0.9983, 0.9482, 0.8001], ["O", 0.6953, 0.5448, 0.313], ["O", 0.3418, 0.0385, 0.6049], ["O", 0.1065, 0.736, 0.5882], ["B", 0.0564, 0.6196, 0.3655], ["O", 0.368, 0.5523, 0.5091], ["O", 0.4233, 0.4007, 0.4643], ["O", 0.7762, 0.3171, 0.8012], ["O", 0.5454, 0.146, 0.8289], ["B", 0.8731, 0.9206, 0.8181], ["O", 0.2068, 0.8819, 0.5173], ["Al", 0.4176, 0.2295, 0.4634], ["B", 0.1016, 0.2996, 0.5325], ["O", 0.9836, 0.9565, 0.2298], ["O", 0.5785, 0.6903, 0.4309], ["B", 0.0248, 0.8749, 0.6762], ["B", 0.7182, 0.711, 0.558], ["B", 0.5014, 0.7176, 0.8933], ["O", 0.3278, 0.338, 0.7348], ["O", 0.1109, 0.2587, 0.774], ["O", 0.9895, 0.8652, 0.7233], ["B", 0.3116, 0.7574, 0.8771], ["O", 0.6522, 0.0369, 0.7583], ["B", 0.1967, 0.7954, 0.5531], ["O", 0.5027, 0.5614, 0.2583], ["B", 0.56, 0.5955, 0.6853], ["O", 0.0518, 0.2959, 0.2387], ["B", 0.851, 0.8391, 0.4897], ["B", 0.4281, 0.3376, 0.706], ["B", 0.6059, 0.8905, 0.2727], ["B", 0.0513, 0.9699, 0.7551], ["O", 0.4662, 0.3583, 0.2966], ["O", 0.0062, 0.6291, 0.407], ["O", 0.6483, 0.2853, 0.8979], ["B", 0.3047, 0.9796, 0.8835], ["O", 0.7269, 0.5318, 0.4506], ["O", 0.8923, 0.0914, 0.3925], ["B", 0.0965, 0.4591, 0.3191], ["O", 0.2379, 0.4162, 0.8347], ["B", 0.1195, 0.3508, 0.8074], ["B", 0.7531, 0.0428, 0.3847], ["O", 0.1939, 0.4218, 0.3053], ["O", 0.7013, 0.686, 0.6049], ["O", 0.5159, 0.8371, 0.7118], ["B", 0.1021, 0.9526, 0.2338], ["O", 0.7722, 0.887, 0.4671], ["B", 0.7176, 0.2881, 0.252], ["B", 0.7935, 0.6665, 0.3338], ["B", 0.5443, 0.1665, 0.8766], ["O", 0.2506, 0.8376, 0.8765], ["B", 0.7027, 0.4135, 0.4781], ["O", 0.526, 0.7811, 0.5387], ["B", 0.2921, 0.5366, 0.8595], ["Al", 0.8873, 0.9264, 0.2809], ["B", 0.7466, 0.0246, 0.786], ["O", 0.3043, 0.7557, 0.5562], ["B", 0.495, 0.1636, 0.7185], ["O", 0.527, 0.3955, 0.8729], ["B", 0.0003, 0.4119, 0.5745], ["O", 0.7641, 0.9107, 0.7901], ["O", 0.5941, 0.2897, 0.4654], ["B", 0.2203, 0.0106, 0.5238], ["O", 0.6993, 0.7014, 0.6857], ["O", 0.4061, 0.9784, 0.2111], ["Al", 0.2034, 0.6605, 0.6125], ["O", 0.5789, 0.2474, 0.7537], ["O", 0.4817, 0.0356, 0.7073], ["O", 0.0104, 0.3747, 0.8149], ["O", 0.2847, 0.1481, 0.3343], ["O", 0.1016, 0.4837, 0.6067], ["Al", 0.471, 0.1126, 0.5619], ["O", 0.5051, 0.9832, 0.5427], ["O", 0.9199, 0.8222, 0.6435], ["B", 0.3773, 0.2027, 0.3002], ["O", 0.1147, 0.5352, 0.3583], ["O", 0.6041, 0.0089, 0.2864], ["O", 0.2256, 0.0385, 0.8732], ["O", 0.4182, 0.5778, 0.8822], ["O", 0.1223, 0.1402, 0.3913], ["B", 0.5693, 0.4532, 0.3323], ["O", 0.1181, 0.0335, 0.5389], ["B", 0.8722, 0.2776, 0.809], ["O", 0.4023, 0.1336, 0.2667], ["O", 0.2852, 0.3392, 0.2469], ["B", 0.6339, 0.2323, 0.7945], ["O", 0.1765, 0.1161, 0.6176], ["O", 0.3559, 0.1275, 0.5155], ["O", 0.6397, 0.7622, 0.9006], ["O", 0.4367, 0.0638, 0.9018], ["B", 0.75, 0.8952, 0.8921], ["B", 0.4286, 0.7311, 0.6811], ["O", 0.9786, 0.4152, 0.2917], ["H", 0.4318, 0.8322, 0.2396], ["H", 0.4757, 0.6293, 0.247], ["H", 0.7013, 0.3777, 0.1959], ["H", 0.3568, 0.9276, 0.1827], ["H", 0.509, 0.4731, 0.8739], ["H", 0.8281, 0.096, 0.8987], ["H", 0.7512, 0.6118, 0.9028], ["H", 0.136, 0.9764, 0.8589]]}, "definitions": "The barrier for holes is the channel's valence edge less the insulator's, and that for electrons is the insulator's conduction edge less the channel's. By our own rule, the glass's valence edge passes over one filled level for every 20 anions, which in oxides usually puts it 0.2 to 0.7 eV under the highest, and with nitrogen can put it further. Its conduction edge passes over up to as many empty levels that are spread over fewer than ten atoms.", "run_times": ["r²SCAN and HSE06 on the channel in our DFT code, 2 runs (3 to 12 atoms): 8 to 30 s each on 16 vCPUs (AMD EPYC, Intel Xeon).", "melt, quench and vibrations of the glass with PET-MAD, 6 runs (130 atoms): 1,109 to 1,446 s each on 4 vCPUs (Intel Xeon).", "r²SCAN relaxation of the glass in our DFT code, 6 runs (130 atoms): 233 to 2,054 s each on 16 vCPUs (AMD EPYC, Intel Xeon).", "levels of the glass in our DFT code, once with HSE06 and twice with dielectric-dependent PBE0, 6 runs (130 atoms): 219 to 491 s each on 16 vCPUs (AMD EPYC, Intel Xeon).", "melt and quench of the film with PET-MAD, 16 runs (157 atoms): 1,131 to 3,409 s each on 4 vCPUs (AMD EPYC, Intel Xeon).", "relaxation of the sheet on the film with PET-MAD and D3, 16 runs (193 atoms): 556 to 1,298 s each on 4 vCPUs (AMD EPYC).", "r²SCAN+rVV10 relaxation of the stack in our DFT code, 16 runs (193 atoms): 62 to 158 s each on 16 vCPUs (AMD EPYC, Intel Xeon)."]}